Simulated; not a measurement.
{"formula": "Y4Co2Zn3", "space_group": "P2/m", "property": "magnetic ground state among collinear orders", "method": {"name": "r²SCAN", "program": "dft", "known_error": "On metals of V to Ni other than oxides and halides in our tests, it told rightly whether a magnet has a net moment or is an antiferromagnet in 82 of 96, made strong magnets' net moments 14% too large on average, and gave moments to 13 of 22 that have no magnetic order. Its competing phases and elements may have used any of our builds. Put on one zero, their energies agreed within 0.13 meV per atom in nine of ten, but about one magnetic run in fifty ended in another state."}, "notes": ["The moments are spins alone, and a site's is that within a sphere whose radius is about 0.4 of its atom's shortest bond.", "A label such as Y1 counts that element's sites, in the structure's order.", "Moments that are too large can reverse the polarisation's sign, as they do in iron.", "r²SCAN puts the magnetic metals Cr, Fe and Co too low in energy beside many of their compounds, so one that has been made can seem unstable, most of all where that element is among its competing phases.", "In our tests r²SCAN made most magnetic metals' net moments too large, a few by over half. A weak moment can be several times too large, and even a large one may not be real."], "caution": "Some of these results are doubtful; see the notes after them.", "structure": {"cell": {"a": 7.076, "b": 3.56, "c": 7.682, "beta": 106.11}, "sites": [["Y", "2m", 0.0797, 0, 0.7188], ["Y", "2m", 0.3895, 0, 0.2098], ["Co", "2n", 0.346, 0.5, 0.9018], ["Zn", "1b", 0, 0.5, 0], ["Zn", "2n", 0.3075, 0.5, 0.5218]], "relaxed_in": "r²SCAN", "starting_structure": "a calculated one from the Open Quantum Materials Database"}, "values": {"magnetic_order": "ferromagnetic", "kind_of_order_is_decided_in_this_method": true, "net_moment_μB_per_formula_unit": 1.35, "magnetisation_T": 0.084, "site_moments_μB": {"Y1": -0.08, "Y2": -0.12, "Co": 1.25}, "spin_polarisation_at_fermi_level_percent": -3, "list_of_orders": [{"order": "parallel spins", "energy_meV_per_magnetic_atom": 0}, {"order": "spins opposed in none of the Co–Co pairs at 2.28 Å, none at 3.56 Å, none at 5.51 Å and all at 6.73 Å", "energy_meV_per_magnetic_atom": 7.8}, {"order": "spins opposed in none of the Co–Co pairs at 2.28 Å, none at 3.56 Å, half at 5.51 Å and none at 6.73 Å", "energy_meV_per_magnetic_atom": 10.8}, {"order": "spins opposed in none of the Co–Co pairs at 2.28 Å, none at 3.56 Å, all at 5.51 Å and none at 6.73 Å", "energy_meV_per_magnetic_atom": 18.5}, {"order": "spins opposed in all of the Co–Co pairs at 2.28 Å, none at 3.56 Å, none at 5.51 Å and all at 6.73 Å", "energy_meV_per_magnetic_atom": 90}]}, "ground_state": {"method": "r²SCAN", "program": "dft", "energy_above_hull_meV_per_atom": 59}, "notes_on_the_results": {"notes": ["By their coarse meshes of k-points, the list's energies can be several meV off.", "The polarisation is averaged over about 0.1 eV, and is negative since it favours the minority spin.", "This is the lowest state found from 18 collinear starts. The list's distances and energies, per Co, are from rougher runs with fewer k-points, on the structure relaxed from parallel spins. With the two compared states relaxed and with the full k-points, the best other state lies 7.1 meV per Co higher. The list leaves out further states, from +23 up."]}}